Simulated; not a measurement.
{"formula": "Ca2TiNbO6", "space_group": "P2_1/m", "property": "surface energy and work function", "of": {"face": "(0 0 1)", "terminations": ["2 O, with Ca at 0.85 Å beneath it as cut", "2 O, with Ca at 0.91 Å beneath it as cut"]}, "method": {"name": "r²SCAN on a slab", "program": "dft", "known_error": "In our r²SCAN tests, work functions were 0.2 eV too low on average and up to 0.7 (37 faces of 16 crystals), and five elements' mean surface energies within 21% of measurement; compounds' are untested."}, "notes": ["The slab was started in the crystal's magnetic order, and no other was tried at the face.", "The surface stress is rough: in our test on one face of a metal, it went from 0.8 to 1.9 N/m with the mesh and the thickness.", "The cut breaks 14.2 Ca–O (2.40 to 2.65 Å), 4.7 Nb–O (2.00 Å) and 4.7 Ti–O (1.99 Å) bonds per nm², for the two new faces together.", "The slab's two sides differ, so its energy and stress are their means, and any pair of numbers is in the order of the terminations.", "The slab's atoms weren't shaken in DFT, so any distortion that orders the orbitals at the face may have been missed. In our tests with a U on six faces whose ions have a choice of orbitals, shaking lowered two surface energies, by 12 and 23%.", "The slab is bare and stoichiometric. A learned potential (PET-OMat) chose its cut and starting positions, from which r²SCAN relaxed it, with its middle held. A reconstruction may have been missed, and no other thickness was tried."], "caution": "Some of these results are doubtful; see the notes after them.", "structure": {"cell": {"a": 5.43, "b": 7.772, "c": 5.55, "beta": 90.06}, "sites": [["Ca", "2e", 0.0097, 0.25, 0.4465], ["Ca", "2e", 0.4925, 0.25, 0.9587], ["Ti", "2a", 0, 0, 0], ["Nb", "2d", 0.5, 0, 0.5], ["O", "2e", 0.5828, 0.25, 0.523], ["O", "2e", 0.9203, 0.25, 0.0224], ["O", "4f", 0.2028, 0.0418, 0.7066], ["O", "4f", 0.295, 0.0429, 0.2054]], "relaxed_in": "r²SCAN", "starting_structure": "a calculated one from the Open Quantum Materials Database", "slab": {"atoms": 40, "thickness_A": 11.1, "surface_cell": {"a": 5.43, "b": 7.77, "gamma": 90.0}}}, "values": {"mean_surface_energy_J_per_m2": 1.36, "work_function_eV": [3.54, 2.92], "mean_tensile_surface_stress_averaged_over_directions_N_per_m": 0.7, "outer_atoms_move_out_from_slab_middle_A": [{"O": -0.19}, {"O": -0.24}]}, "ground_state": {"method": "r²SCAN", "program": "dft", "energy_above_hull_meV_per_atom": 18, "magnetic_order": "none"}, "notes_on_the_results": {"notes": ["In r²SCAN+U (U = 1.4 eV on Ti) the crystal has a gap of 0.43 eV. Here it's relaxed and cut without the U, which our slabs keep only for closed shells, or for magnets with a clear gap. The slab's d or f electrons may still have settled in other orbitals than the crystal's, which isn't checked directly."]}, "run_times": {"this_property": ["The learned potential PET-OMat, first guess at the structure, which DFT may not use (20 atoms): 9 s on 4 vCPUs (Intel Xeon).", "The learned potential PET-OMat, screening and relaxations of candidate slabs, 4 runs (at most 96 atoms): from 77 s (1 face) to 4.7 min (13 faces) on 16 vCPUs, summing to 11 min.", "r²SCAN relaxation in a fixed cell, 3 runs (spin-polarised, cell with vacuum, 7 steps): from 2.8 min (40 atoms, 35 k-points) to 6.8 min (40 atoms, 49 k-points) on 16 vCPUs (AMD EPYC), summing to 15 min.", "r²SCAN single point, 9 runs (spin-polarised): from 58 s (20 atoms, 900 k-points) to 5.9 min (40 atoms, 100 k-points, cell with vacuum) on 16 vCPUs, summing to 23 min.", "Together these used 13 vCPU-hours.", "These runs were for 3 cuts of its faces together."]}}